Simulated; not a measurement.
{"formula": "La2Mn2Si2N", "space_group": "C2/m", "property": "magnetic ordering temperature, exchange couplings and magnons", "method": {"name": "r²SCAN linear response, with a classical Monte Carlo", "program": "The DFT code and UppASD 6.0.2"}, "notes": ["These values belong to the calculated collinear order, which may well not be the real one, and another order would have others.", "The spins are turned slightly, with all the electrons free to relax, and the energy is mapped on E = −Σ J e·e over pairs of unit vectors, so a positive J favours parallel spins.", "The model leaves out anisotropy, which can hold a collinear order against a small gain.", "The Curie–Weiss temperature is much rougher than an ordering temperature, and can have the wrong sign where couplings compete.", "A coupling's neighbours are the number of such pairs that an atom of its first site has, on average.", "The remaining notes are on the crystal's structure and ground state.", "r²SCAN can give a metal moments that are too large, or that the real one lacks, and can choose the wrong order."], "caution": "Some of these results are doubtful; see the notes after them.", "structure": {"cell": {"a": 11.27, "b": 4.085, "c": 7.304, "beta": 128.61}, "sites": [["La", "4i", 0.4382, 0, 0.7142], ["Mn", "4i", 0.1984, 0, 0.078], ["Si", "4i", 0.1458, 0, 0.6878], ["N", "2a", 0, 0, 0]], "relaxed_in": "r²SCAN", "starting_structure": "a calculated one from the Alexandria database"}, "values": {"neel_temperature_K": null, "mean_field_temperature_K": null, "curie_weiss_temperature_K": -499, "model_keeps_the_order": false, "magnon_bandwidth_meV": null, "mean_spins_with_what_they_induce_μB": {"Mn": 3.61}, "chief_couplings": [{"pair": "Mn–Mn", "distance_Å": 2.91, "neighbours": 2, "spins": "opposed", "J_meV": -23.7}, {"pair": "Mn–Mn", "distance_Å": 3.86, "neighbours": 1, "spins": "opposed", "J_meV": -59.3}, {"pair": "Mn–Mn", "distance_Å": 4.09, "neighbours": 2, "spins": "parallel", "J_meV": 21.9}, {"pair": "Mn–Mn", "distance_Å": 5.62, "neighbours": 2, "spins": "opposed", "J_meV": 8.2}, {"pair": "Mn–Mn", "distance_Å": 5.88, "neighbours": 2, "spins": "parallel", "J_meV": -7.9}, {"pair": "Mn–Mn", "distance_Å": 5.99, "neighbours": 4, "spins": "parallel", "J_meV": -4.8}, {"pair": "Mn–Mn", "distance_Å": 6.47, "neighbours": 2, "spins": "opposed", "J_meV": 8.5}]}, "ground_state": {"method": "r²SCAN", "program": "dft", "energy_above_hull_meV_per_atom": 35, "magnetic_order": "antiferromagnetic"}, "notes_on_the_results": {"notes": ["In this calculation it is a metal.", "All of one atom's couplings add up to: Mn +98.7 meV. In such a sum each counts as positive where it favours this order. The model fades them out between 12 and 24 Å, and each sum is of the faded ones, though the chief couplings are given whole. In the model, parallel spins lie 114 meV per spin above this order, with the structure held.", "Cooled in UppASD, the model ends in a spiral or canted state, 12 meV per spin below this order. That gain is 18.9% of the cooled state's energy. In that state the Mn–Mn pairs at 5.88 Å that are parallel in this order have a mean cosine of −0.96, and the Mn–Mn pairs at 6.16 Å that are opposed in this order have a mean cosine of +0.50.", "In a classical Monte Carlo (UppASD) the cooled state orders at 222 K, against 471 K in mean field. Since that state isn't the collinear order that was calculated, neither of its temperatures is given as a value. Couplings from small turns may not hold so far from the calculated order, so they suggest only that turning some spins would lower it.", "The response is on a k-mesh of 400 points, with a smearing of 0.1 eV.", "A metal's distant couplings converge slowly. In our test on 142 metals of up to 16 atoms, by the force theorem, a k-mesh 1.5 times as fine, with the couplings faded out by 36 Å, changed the mean-field temperature by a median 1%. It changed those stiffnesses and magnon speeds that we would give as values by a median 3%, and one in ten by over 14%, and it reversed the order's stability against small turns in 9 of the metals."]}, "run_times": {"this_property": ["r²SCAN single point (14 atoms, 80 k-points, spin-polarised, light settings): 8 s on 16 vCPUs (AMD EPYC).", "r²SCAN single point with exchange couplings (14 atoms, 400 k-points, spin-polarised): 10 min on 16 vCPUs (Intel Xeon).", "UppASD, classical Heisenberg Monte Carlo temperature scan with the model's ground state (4 spins and 1,778 couplings per cell, supercells of some thousands of spins): 5.6 min on 2 vCPUs (Intel Xeon).", "Together these used 3.0 vCPU-hours."]}}